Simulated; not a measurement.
{"formula": "Nd4N2Se3", "space_group": "C2/c", "property": "lattice thermal conductivity", "of": {"temperature_K": 600}, "method": {"name": "the phonons' Boltzmann equation with three-phonon, four-phonon and isotope scattering, and wave-like tunnelling between branches, on forces from r²SCAN", "program": "Our DFT code, phono3py 4.13 and FourPhonon 1.3, with our own scripts for the force constants", "known_error": "In our test of r²SCAN near 300 K on 44 crystals that are bonded in three dimensions, it lay typically 13% above single crystals' measured values and 50% above polycrystals', and one in ten was off by a factor of 2."}, "notes": ["The conductivity is a mean over directions, for the perfect lattice as it is at 0 K, whether or not that survives to this temperature.", "The force constants were fitted to the forces in 78 randomly displaced supercells, with Born charges found by perturbation theory in our DFT code with r²SCAN.", "The strongest bonds set the cubic forces' share, which says little of a loosely held atom.", "The carriers' medians are weighted by the heat that each mode carries, and that of the free path needn't be the product of the other two. These medians follow whichever modes still carry the heat, so more scattering can raise them.", "Branches are counted from the lowest at each wavevector.", "The phonons' mesh has 450 wavevectors, and a listed mode's share of the heat is that of all its equivalent wavevectors together. The modes nearest Γ also stand for the longer waves that the mesh misses, so their shares, and those of the lowest frequencies, depend on the mesh. The four-phonon rates are sampled at random, so the lifetime and share of a mode that is scattered mostly that way can be far off.", "Tunnelling between branches is in the conductivity, and is left out of the shares of the heat and of the medians.", "The 4f levels of Nd, which scatter phonons and hold heat in a real crystal, are left out.", "An element's sites are numbered in the order in which the structure lists them.", "Wavevectors q are in the reciprocal axes of the conventional cell.", "Our tests of these vibrations against measurement had no crystal with a partly filled 4f shell in the core.", "The remaining notes are on the crystal's structure and ground state.", "Nd is calculated as trivalent, with its 4f electrons held in the core, so their moment and levels are left out. Its PAW file is pslibrary's, regenerated with an added f projector that was set by agreement with VASP.", "The gap in r²SCAN is typically 20 to 30% too narrow, by our tests."], "values": {"conductivity_W_per_m_K": 1.1, "conductivity_by_axis_W_per_m_K": {"a": 1.0, "b": 1.1, "c": 1.1}, "principal_conductivities_W_per_m_K": [0.93, 1.1, 1.2], "isotopically_pure_conductivity_W_per_m_K": 1.1, "conductivity_in_100_nm_grains_W_per_m_K": 0.95, "conductivity_by_axis_within_one_100_nm_grain_W_per_m_K": {"a": 0.85, "b": 1.0, "c": 0.99}, "frequency_below_which_heat_is_carried_in_100_nm_grains_cm-1": {"50%": 49, "90%": 390}, "percent_of_heat_by_the_lowest_three_branches_in_100_nm_grains": 59, "lattice_thermal_diffusivity_mm2_per_s": 0.66, "isochoric_heat_capacity_MJ_per_m3_K": 1.67, "heat_carriers": {"median_free_path_nm": 8.9, "median_speed_km_per_s": 2.2, "median_lifetime_ps": 3.7, "percent_of_heat_capacity_that_carries_half_the_heat": 0.89}, "frequency_below_which_heat_is_carried_cm-1": {"50%": 42, "90%": 176}, "percent_of_heat_by_frequency_cm-1": {"0 to 50": 59, "50 to 100": 17, "100 to 150": 10, "150 to 200": 5, "200 to 250": 0, "250 to 300": 0, "300 to 350": 0, "350 to 400": 0, "400 to 450": 4, "over 450": 4}, "percent_of_heat_by_branch": {"1": 17, "2": 29, "3": 21, "4": 2, "5": 1, "6": 1, "7 to 54": 30}, "modes_that_carry_the_most_heat": [{"branch": 2, "at": "q = (1/5, 0, 0)", "equivalent_wavevectors": 2, "frequency_cm-1": 13, "speed_km_per_s": 2.6, "lifetime_ps": 73, "percent_of_heat": 4.0}, {"branch": 2, "at": "q = (0, 0, 1/9)", "equivalent_wavevectors": 2, "frequency_cm-1": 14, "speed_km_per_s": 2.6, "lifetime_ps": 45, "percent_of_heat": 3.0}, {"branch": 2, "at": "q = (0, 1/5, 0)", "equivalent_wavevectors": 2, "frequency_cm-1": 17, "speed_km_per_s": 2.5, "lifetime_ps": 40, "percent_of_heat": 2.9}, {"branch": 3, "at": "q = (0, 1/5, 1/9)", "equivalent_wavevectors": 4, "frequency_cm-1": 37, "speed_km_per_s": 4.2, "lifetime_ps": 7.5, "percent_of_heat": 2.3}, {"branch": 3, "at": "q = (1/5, 1/5, −1/9)", "equivalent_wavevectors": 4, "frequency_cm-1": 45, "speed_km_per_s": 4.2, "lifetime_ps": 7.8, "percent_of_heat": 2.0}, {"branch": 3, "at": "q = (1/5, 1/5, 0)", "equivalent_wavevectors": 4, "frequency_cm-1": 36, "speed_km_per_s": 4.2, "lifetime_ps": 6.6, "percent_of_heat": 2.0}, {"branch": 1, "at": "q = (0, 0, 1/9)", "equivalent_wavevectors": 2, "frequency_cm-1": 13, "speed_km_per_s": 2.3, "lifetime_ps": 38, "percent_of_heat": 1.9}, {"branch": 3, "at": "q = (1/5, 0, 0)", "equivalent_wavevectors": 2, "frequency_cm-1": 22, "speed_km_per_s": 4.3, "lifetime_ps": 13, "percent_of_heat": 1.9}], "heat_capacity_weighted_anharmonic_linewidth_percent_of_frequency": 3.7, "that_linewidth_without_four_phonon_scattering_percent": 2.3, "cubic_forces_at_classical_thermal_displacements_percent_of_harmonic": 23, "four_phonon_percent_of_heat_carrying_phonons_scattering": 18, "tunnelling_percent_of_conductivity": 25}, "structure": {"cell": {"a": 13.135, "b": 10.214, "c": 6.48, "beta": 90.13}, "sites": [["Nd", "8f", 0.1264, 0.1838, 0.4707], ["Nd", "8f", 0.165, 0.4206, 0.9279], ["N", "8f", 0.2057, 0.3763, 0.5849], ["Se", "4e", 0, 0.4038, 0.25], ["Se", "8f", 0.1154, 0.1314, 0.9644]], "relaxed_in": "r²SCAN", "starting_structure": "a measured one from the Crystallography Open Database"}, "ground_state": {"method": "r²SCAN", "program": "our DFT code", "energy_above_hull_meV_per_atom": 0, "magnetic_order_without_4f_moments": "none"}, "notes_on_the_results": {"notes": ["The direction of the lowest principal value lies 35° from a.", "The conductivity would be 22% higher without four-phonon scattering, and 1% lower in the relaxation-time approximation.", "Our own correction for the longest sound waves, which phono3py's mesh samples poorly, gives 10% of the conductivity.", "The grains' walls are taken to scatter every phonon. The conductivity in grains includes 0.28 W/(m K) of tunnelling, which was calculated again with the walls' scattering added to the modes' widths. The values by axis within one grain include tunnelling.", "Tunnelling isn't calculated again for the mean values without four-phonon scattering and with one isotope of each element, but is held at 0.28 W/(m K).", "By the fitted force constants, the lowest optical mode at Γ is 68 cm⁻¹, with 77% of its kinetic energy on Nd (42% on Nd1 and 35% on Nd2) and 22% on Se (19% on Se2); and the lowest mode of the waves that double the cell, at q = (1/2, 1/2, 0), is 40 cm⁻¹, moving the atoms mostly along c, with 77% of its kinetic energy on Nd (40% on Nd1 and 38% on Nd2) and 19% on Se (12% on Se1). Under 40 cm⁻¹ the fit can be off by tens of cm⁻¹, and can hide a weak instability. A mode can be low because its atoms are heavy, so these shares needn't show which atom is held most loosely.", "A separate calculation of its harmonic spectrum, by frozen waves, found no imaginary mode at its own wavevectors."]}, "run_times": {"this_property": ["Drawing of randomly displaced supercells: 1 s on 4 vCPUs (AMD EPYC).", "Our DFT code, r²SCAN single point, 82 runs: from 15 s (54 atoms, 6 k-points) to 97 s (90 atoms, 12 k-points) on 16 vCPUs (AMD EPYC), summing to 41 min.", "Our DFT code, r²SCAN DFPT permittivity and Born charges with their ground state (18 atoms, 48 k-points, 288-point k-mesh for the field's response in a reduced basis): 6.8 min on 16 vCPUs (AMD EPYC).", "phono3py and FourPhonon, phonon Boltzmann transport with three-phonon scattering and randomly sampled four-phonon processes, after a fit of force constants to given forces (18 atoms, 450 three-phonon q-points): 5.5 min on 16 vCPUs (Intel Xeon).", "Together these used 14 vCPU-hours."]}}